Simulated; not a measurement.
{"material": "amorphous Ti₀.₆Sc₀.₄O₁.₃₁N₀.₃₃ on Si", "family": "amorphous insulators on silicon, germanium and other cubic channels", "design": {"channel": "Si", "host": "Ti", "guest": "Sc", "share": 0.4, "nitrogen": 0.2}, "what": "one cell of amorphous Ti₀.₆Sc₀.₄O₁.₃₁N₀.₃₃", "formula": "Sc16Ti24N12O54", "method": "Quenched from the melt with the learned potential PET-MAD, which also gave the vibrations, and relaxed with its cell in r²SCAN (our DFT code). The gap with vibrations is from one snapshot, so its difference from the gap at rest is noisy. A gap is at Γ. It passes over one filled level for every 20 anions, and up to as many empty ones that are spread over fewer than ten atoms. The optical permittivity is from r²SCAN in VASP.", "check_against_measurements": {"summary": "This method failed its check, against internal photoemission from one group on 12 channels and photoemission from seven groups on silicon. Between channels, a change in the insulator's conduction edge over the channel's valence edge was 0.68 eV off (root mean square), where 0.5 was allowed and predicting no change gives 0.70. A change of insulator was 0.69 eV off for electrons, against 0.64, and 0.87 for holes, against 0.92. Without silica, both were about twice as far off as predicting no change. Against internal photoemission, the conduction edges of insulators other than silica lay 0.5 eV too low on silicon, on average, and 0.5 eV too high on germanium. Barriers for holes were 0.7 eV too high on average, and Al₂O₃'s and HfO₂'s on silicon 0.9 to 2.3 eV too high. Nine of the alloy channels weren't compared, SiGe among them. The channel's gap, which the barrier for electrons subtracts, is unchecked, as are the density, the permittivity and the bonds.", "properties": {}}, "caveats": ["By our own rule, a cell is partly crystallised if its cations' strongest Bragg peak is over half a perfect crystal's. Glassy ones have 0.15 to 0.4 of it, and some lie between.", "The hybrid's gaps of these glasses can miss those of real films by about 2 eV either way. Silica's is 9.9 eV against a measured 8.9 (Afanas'ev and Stesmans, 2000)."], "quench_ps": 14.4, "partly_crystallised": false, "density_g_cm3": 3.699, "optical_permittivity_zz": 5.551, "gap_ev": {"r2scan": 2.814, "hse06": 3.811, "dielectric_dependent_pbe0": 3.97, "dielectric_dependent_pbe0_with_vibrations": 3.575}, "cations": {"Sc": {"anions_around": 6.062, "median_bond_angstrom": 2.132}, "Ti": {"anions_around": 5.208, "median_bond_angstrom": 1.931}}, "largest_force_left_ev_angstrom": 0.041, "structure_from_learned_potential": {"lattice_angstrom": [[10.935, 0.0, 0.0], [0.0, 10.935, 0.0], [0.0, 0.0, 10.935]], "sites_fractional": [["O", 0.6012, 0.8048, 0.8104], ["O", 0.6156, 0.9535, 0.3465], ["O", 0.3145, 0.2195, 0.964], ["O", 0.7101, 0.1446, 0.5356], ["O", 0.5744, 0.3744, 0.6604], ["O", 0.1843, 0.0755, 0.539], ["Sc", 0.6996, 0.9273, 0.1682], ["Sc", 0.1976, 0.9306, 0.2573], ["Ti", 0.27, 0.3972, 0.2941], ["Sc", 0.1908, 0.8816, 0.8209], ["Sc", 0.583, 0.6618, 0.9351], ["Sc", 0.048, 0.452, 0.0561], ["Ti", 0.7676, 0.6101, 0.221], ["N", 0.4383, 0.3782, 0.8729], ["O", 0.5551, 0.7993, 0.0904], ["O", 0.6164, 0.8388, 0.5545], ["Ti", 0.9487, 0.4307, 0.3161], ["N", 0.8575, 0.4717, 0.1548], ["O", 0.1362, 0.6861, 0.7929], ["Ti", 0.8061, 0.1289, 0.993], ["O", 0.2362, 0.4657, 0.9804], ["O", 0.5761, 0.2219, 0.3207], ["Ti", 0.5921, 0.2063, 0.1582], ["Sc", 0.738, 0.7771, 0.689], ["O", 0.0973, 0.2864, 0.9623], ["O", 0.1368, 0.861, 0.4551], ["N", 0.338, 0.9027, 0.6752], ["O", 0.9803, 0.1088, 0.0758], ["O", 0.6658, 0.1547, 0.8889], ["Ti", 0.323, 0.6108, 0.4578], ["Ti", 0.9198, 0.1026, 0.2328], ["Sc", 0.5879, 0.2801, 0.4996], ["O", 0.3918, 0.7641, 0.4622], ["Ti", 0.242, 0.3339, 0.8434], ["O", 0.8339, 0.2992, 0.9777], ["O", 0.8025, 0.9451, 0.985], ["N", 0.9932, 0.369, 0.4845], ["O", 0.0814, 0.0725, 0.2942], ["Sc", 0.0873, 0.2135, 0.4153], ["O", 0.0658, 0.8103, 0.2096], ["O", 0.9477, 0.1071, 0.5157], ["N", 0.3687, 0.3224, 0.1849], ["Ti", 0.4909, 0.0596, 0.3324], ["Ti", 0.4434, 0.4672, 0.7298], ["O", 0.9006, 0.109, 0.8372], ["Ti", 0.982, 0.6262, 0.8203], ["O", 0.3096, 0.7984, 0.9361], ["Sc", 0.9413, 0.7788, 0.3439], ["N", 0.8247, 0.287, 0.6914], ["O", 0.1107, 0.3168, 0.726], ["Sc", 0.9601, 0.2925, 0.8278], ["O", 0.3407, 0.9824, 0.3672], ["O", 0.4557, 0.5566, 0.546], ["Ti", 0.7411, 0.439, 0.0164], ["N", 0.7452, 0.1215, 0.1525], ["O", 0.4509, 0.1447, 0.4948], ["O", 0.7039, 0.5215, 0.8639], ["N", 0.5042, 0.0598, 0.1584], ["O", 0.6001, 0.6634, 0.325], ["O", 0.1701, 0.0616, 0.8625], ["Sc", 0.7484, 0.97, 0.4818], ["O", 0.5573, 0.0767, 0.7052], ["O", 0.8649, 0.7512, 0.8265], ["O", 0.6875, 0.6215, 0.5914], ["O", 0.6586, 0.5822, 0.09], ["O", 0.1718, 0.5927, 0.502], ["Ti", 0.4648, 0.6853, 0.1917], ["Ti", 0.976, 0.7842, 0.07], ["Ti", 0.7338, 0.1233, 0.7253], ["Ti", 0.5698, 0.6869, 0.4925], ["N", 0.7859, 0.9622, 0.6993], ["O", 0.9061, 0.2475, 0.314], ["Sc", 0.2869, 0.6243, 0.8887], ["Ti", 0.4928, 0.9289, 0.7525], ["O", 0.7387, 0.3843, 0.4787], ["Sc", 0.4752, 0.1853, 0.849], ["O", 0.5953, 0.352, 0.0612], ["Sc", 0.4007, 0.9179, 0.0541], ["O", 0.4287, 0.5866, 0.0542], ["O", 0.4562, 0.6157, 0.8061], ["O", 0.2431, 0.0101, 0.1026], ["Sc", 0.096, 0.4645, 0.6083], ["Ti", 0.8987, 0.9351, 0.8388], ["O", 0.035, 0.8798, 0.9438], ["Ti", 0.0265, 0.9629, 0.5534], ["O", 0.849, 0.9609, 0.3047], ["N", 0.1006, 0.4077, 0.244], ["O", 0.4449, 0.0018, 0.8937], ["O", 0.8911, 0.5999, 0.3558], ["O", 0.3506, 0.5573, 0.3004], ["O", 0.0332, 0.6418, 0.0191], ["O", 0.9387, 0.5549, 0.6748], ["Ti", 0.8553, 0.269, 0.524], ["O", 0.9611, 0.4728, 0.8904], ["O", 0.342, 0.2353, 0.7179], ["O", 0.8958, 0.8514, 0.5102], ["Ti", 0.2945, 0.9021, 0.5137], ["Ti", 0.307, 0.1921, 0.5605], ["Sc", 0.7446, 0.4619, 0.6768], ["N", 0.2556, 0.3128, 0.4513], ["N", 0.8282, 0.7598, 0.1735], ["O", 0.0382, 0.9222, 0.7085], ["Ti", 0.402, 0.4065, 0.0436], ["O", 0.2706, 0.4801, 0.732], ["O", 0.3475, 0.7946, 0.2006], ["Ti", 0.1633, 0.1272, 0.0037]]}, "structure_after_r2scan": {"lattice_angstrom": [[10.774, 0.268, 0.22], [0.268, 10.998, 0.099], [0.22, 0.099, 11.001]], "sites_fractional": [["O", 0.6056, 0.7959, 0.7989], ["O", 0.6062, 0.949, 0.3421], ["O", 0.3082, 0.1997, 0.9602], ["O", 0.716, 0.1474, 0.5307], ["O", 0.5674, 0.3805, 0.6486], ["O", 0.2014, 0.0924, 0.5382], ["Sc", 0.6947, 0.934, 0.1617], ["Sc", 0.1958, 0.9292, 0.2614], ["Ti", 0.2791, 0.4039, 0.294], ["Sc", 0.1964, 0.8819, 0.8192], ["Sc", 0.5798, 0.6633, 0.9262], ["Sc", 0.0564, 0.4467, 0.0608], ["Ti", 0.7727, 0.6112, 0.215], ["N", 0.442, 0.3625, 0.8742], ["O", 0.5567, 0.8034, 0.0884], ["O", 0.6033, 0.8485, 0.5645], ["Ti", 0.9483, 0.4272, 0.3193], ["N", 0.8644, 0.469, 0.155], ["O", 0.1396, 0.6801, 0.7983], ["Ti", 0.8056, 0.1292, 0.9943], ["O", 0.2444, 0.4547, 0.9817], ["O", 0.57, 0.2251, 0.319], ["Ti", 0.5783, 0.2193, 0.1572], ["Sc", 0.7518, 0.7735, 0.6742], ["O", 0.0922, 0.2875, 0.9624], ["O", 0.1196, 0.8788, 0.4677], ["N", 0.3385, 0.9031, 0.6727], ["O", 0.9728, 0.1048, 0.0745], ["O", 0.6659, 0.1568, 0.8837], ["Ti", 0.3192, 0.6247, 0.4597], ["Ti", 0.9117, 0.1058, 0.236], ["Sc", 0.5909, 0.282, 0.4922], ["O", 0.3789, 0.7775, 0.4563], ["Ti", 0.247, 0.3255, 0.8495], ["O", 0.8292, 0.2959, 0.9729], ["O", 0.7868, 0.9491, 0.9805], ["N", 0.9986, 0.3601, 0.4824], ["O", 0.0788, 0.0775, 0.2865], ["Sc", 0.1005, 0.2052, 0.4099], ["O", 0.074, 0.8035, 0.2227], ["O", 0.9588, 0.1034, 0.5173], ["N", 0.3845, 0.3279, 0.1782], ["Ti", 0.4816, 0.0639, 0.3281], ["Ti", 0.441, 0.4703, 0.7404], ["O", 0.9014, 0.1044, 0.8351], ["Ti", 0.9837, 0.6189, 0.8112], ["O", 0.2997, 0.8042, 0.9509], ["Sc", 0.9347, 0.7745, 0.3449], ["N", 0.8243, 0.285, 0.69], ["O", 0.114, 0.3171, 0.7312], ["Sc", 0.9572, 0.2932, 0.8264], ["O", 0.3326, 0.9928, 0.3632], ["O", 0.4562, 0.5784, 0.551], ["Ti", 0.7576, 0.4498, 0.005], ["N", 0.7395, 0.1241, 0.1524], ["O", 0.4576, 0.1411, 0.4958], ["O", 0.6952, 0.5229, 0.8501], ["N", 0.5005, 0.0678, 0.1544], ["O", 0.6, 0.6674, 0.3233], ["O", 0.1578, 0.0546, 0.8648], ["Sc", 0.7263, 0.9718, 0.4771], ["O", 0.5677, 0.0722, 0.7023], ["O", 0.8673, 0.7485, 0.8177], ["O", 0.6913, 0.6283, 0.58], ["O", 0.6726, 0.5924, 0.0793], ["O", 0.1666, 0.6013, 0.5069], ["Ti", 0.4708, 0.6911, 0.1931], ["Ti", 0.9979, 0.7707, 0.0813], ["Ti", 0.7403, 0.1251, 0.7256], ["Ti", 0.564, 0.6976, 0.4925], ["N", 0.8041, 0.9624, 0.6881], ["O", 0.8996, 0.2492, 0.3168], ["Sc", 0.2656, 0.6339, 0.9257], ["Ti", 0.5005, 0.9232, 0.7356], ["O", 0.7415, 0.3851, 0.4776], ["Sc", 0.4752, 0.168, 0.8513], ["O", 0.6047, 0.3664, 0.0597], ["Sc", 0.4008, 0.9219, 0.0512], ["O", 0.4305, 0.5922, 0.0624], ["O", 0.4367, 0.6129, 0.8247], ["O", 0.2364, 0.0073, 0.104], ["Sc", 0.1132, 0.4489, 0.596], ["Ti", 0.8969, 0.9293, 0.8439], ["O", 0.027, 0.8699, 0.9509], ["Ti", 0.9836, 0.9466, 0.5718], ["O", 0.8465, 0.9627, 0.3109], ["N", 0.1073, 0.4041, 0.2478], ["O", 0.4488, 0.9857, 0.8849], ["O", 0.8876, 0.596, 0.3524], ["O", 0.3524, 0.5605, 0.307], ["O", 0.0781, 0.6321, 0.0329], ["O", 0.9499, 0.5442, 0.6746], ["Ti", 0.8613, 0.2645, 0.5224], ["O", 0.9402, 0.4839, 0.9102], ["O", 0.3443, 0.219, 0.7272], ["O", 0.8689, 0.8317, 0.512], ["Ti", 0.2784, 0.9222, 0.52], ["Ti", 0.3151, 0.2027, 0.5674], ["Sc", 0.7345, 0.46, 0.664], ["N", 0.2616, 0.3265, 0.4543], ["N", 0.8399, 0.76, 0.1714], ["O", 0.0431, 0.9116, 0.7159], ["Ti", 0.4217, 0.4176, 0.039], ["O", 0.2776, 0.4611, 0.7182], ["O", 0.3472, 0.7998, 0.2046], ["Ti", 0.1557, 0.1219, 0.0035]]}, "run_times": ["r²SCAN and HSE06 on the channel's crystal in our DFT code (8 atoms): 26 s on 16 vCPUs (Intel Xeon).", "melt, quench and vibrations of the glass with PET-MAD, 6 runs (106 atoms): 2,267 to 3,290 s each on 4 vCPUs (AMD EPYC).", "r²SCAN relaxation of the glass in our DFT code, 6 runs (106 atoms): 126 to 557 s each on 16 vCPUs (AMD EPYC, Intel Xeon).", "levels of the glass in our DFT code, once with HSE06 and twice with dielectric-dependent PBE0, 6 runs (106 atoms): 236 to 696 s each on 16 vCPUs (AMD EPYC, Intel Xeon).", "melt and quench of the insulator on the channel with PET-MAD, 10 runs (221 atoms): 490 to 2,471 s each on 16 vCPUs (AMD EPYC, Intel Xeon).", "r²SCAN relaxation of the stack in our DFT code, 10 runs (221 atoms): 109 to 397 s each on 16 vCPUs (AMD EPYC, Intel Xeon)."]}